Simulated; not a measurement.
{"formula": "La2MgGeO6", "space_group": "R-3", "property": "barrier to an ion's migration", "of": {"ion": "Mg", "charge": 2, "mechanism": "interstitial", "path": "the easiest"}, "method": {"name": "r²SCAN in a supercell, on paths from nudged elastic bands in the learned potential PET-MAD", "program": "The DFT code, with UPET 0.3.1 and ASE 3.30 for the paths", "known_error": "For insulators' own interstitials we have compared only four barriers with measurements, and plain r²SCAN was 0.2 to 0.4 eV too low for F in three fluorites, and 0.06 for Ag in AgBr."}, "notes": ["The barrier is the least energy, above the lowest form of one isolated interstitial, at which the hops that were found join into an endless path. The energy to make the interstitial, its binding to other defects, and zero-point motion are left out.", "The supercell has 80 atoms and repeats every 10.9 Å, with the crystal's lattice held. The interstitial is made by adding Mg²⁺, against a uniform background charge, so no polaron goes with it.", "The potential's own figures, the hops' lengths and the size corrections come from structures that the learned potential PET-MAD relaxed and DFT didn't. The potential was trained on r²SCAN, and has no notion of charge.", "Each energy has its own size correction, for the strain between the defect and its periodic copies, which the potential finds in a cell of 320 atoms.", "The search follows a limited number of forms and hops, and can miss a lower path.", "Fixed settings of the search for hops, unless a run says otherwise: BFGS relaxes the defect's forms to 0.015 eV/Å or for 150 steps, whichever comes first. Each hop is first relaxed halfway along, in up to 5 of the roomiest ways past the atoms in between. Only hops that may bear on a barrier, and a few more, get a band, by one of those ways. Another way gets one only if its middle lies below that band's top, so a lower way can be missed. A band starts with 5 to 9 images between its ends, and has springs of 1 eV/Å² and the improved tangent. FIRE moves it to 0.3 eV/Å or for 25 steps, and then, with its top image climbing and looser limits for the others, to 0.04 eV/Å or for 80 steps. A band that passes a resting place is split there. A top image that hasn't settled is then moved on its own, by BFGS. A hop is given up if its ends relax to other places, if over 0.12 eV/Å is left on its top image, or if an atom jumps over 2.2 Å between images. In a larger cell BFGS relaxes each form and saddle to 0.01 eV/Å or for 110 steps, with a saddle kept from moving along its unstable mode, or along its band if none is found. It counts as lost there if its fastest atom's distance to one of its 4 nearest neighbours changes by over 0.3 Å. Any band still running 120 minutes into the search is stopped, and so is any relaxation at 180 minutes.", "Fixed settings of the denser bands in PET-MAD: up to 12 hops that still have no saddle, and may decide the easiest path or the barrier that was asked for, get such bands from two starts, and keep the lower. Those have 7 to 35 images between their ends, whatever number the run has set, and springs of 5 eV/Å². FIRE moves them whole for up to 250 steps, and only then do their top images climb, by BFGS. They are given up 220 minutes into the search, and in this potential the search's other two limits on time are 180 minutes longer than usual.", "Fixed settings of DFT's correction of a hop: it takes up to 10 quasi-Newton steps, which start from the potential's force constants and move no atom over 0.2 Å. They end once the next is predicted to change the energy by under 0.02 eV, or 0.06 after the last that is allowed, and that change is added. A saddle whose first forces reach 0.15 eV/Å (rms) is also tested by a step off it, if any step is left.", "The remaining notes are on the crystal's structure and ground state.", "The gap in r²SCAN is typically 20 to 30% too narrow, by our tests."], "caution": "Some of these results are doubtful; see the notes after them.", "structure": {"cell": {"a": 5.521, "c": 13.334}, "sites": [["La", "6c", 0, 0, 0.2506], ["Mg", "3a", 0, 0, 0], ["Ge", "3b", 0, 0, 0.5], ["O", "18f", 0.0148, 0.4494, 0.2477]], "relaxed_in": "r²SCAN", "starting_structure": "a measured one from the Crystallography Open Database"}, "values": {"barrier_eV": 0.18, "path_crosses_the_crystal": "along ⟨−1 1 1⟩, or along a like direction in a separate row", "hops_calculated_in_DFT": [{"between": "form C and form B", "length_Å": 1.53, "saddle_above_the_lowest_form_eV": 0.14}, {"between": "form C and form A", "length_Å": 1.26, "saddle_above_the_lowest_form_eV": 0.18}], "energy_above_the_lowest_form_eV": {"form C": 0.0, "form B": 0.13, "form A": 0.17}, "neighbours_of_the_moving_ion": {"at_the_limiting_saddle": "4 O at 1.86 to 2.07 Å and 1 Ge at 2.45 Å", "nearest_other_atom_there": "La at 2.49 Å", "nearest_O_there_had_they_not_moved": "1.67 to 2.44 Å"}, "size_correction_in_the_barrier_eV": 0.04, "by_the_learned_potential_alone": {"barrier_eV": 0.21, "energies_along_the_limiting_hop_without_size_correction_eV": [0.1, 0.17, 0.28, 0.24, 0.14, 0.07, 0.0], "limiting_hop_bows_by_Å": 0.2}}, "ground_state": {"method": "r²SCAN", "program": "dft", "energy_above_hull_meV_per_atom": 0, "magnetic_order": "none"}, "notes_on_the_results": {"notes": ["As the potential relaxes it, without DFT, the interstitial can rest in several forms. Form A is at (0.33, 0.17, 0.17), with 4 O at 1.93 Å, 2 La at 2.57 Å, 2 Ge at 2.78 Å and 2 Mg at 2.76 Å. Form B, which is 0.02 eV lower, is at (0.00, 0.50, 0.00), with 4 O at 1.92 Å, 2 La at 2.57 Å, 2 Ge at 2.75 Å and 2 Mg at 2.78 Å. Form C, which is as low, is at (0.01, 0.38, 0.42), with 5 O at 1.80 to 2.06 Å, 1 La at 2.42 Å, 1 Ge at 2.47 Å and 1 Mg at 2.41 Å. Form D, which is 0.21 eV higher, is at (0.17, 0.44, 0.01), with 4 O at 1.80 to 2.05 Å, 1 more O at 2.17 Å, 1 La at 2.42 Å, 1 Ge at 2.50 Å and 1 Mg at 2.38 Å.", "The potential's figures are counted from its own lowest form, which it puts 0.02 eV below the one that is lowest in r²SCAN.", "On the potential's interstitial and saddle, r²SCAN found forces of 0.13 eV/Å (rms). Relaxing them in r²SCAN moved atoms by up to 0.09 Å. That took 1 step for the interstitial and 1 step for the saddle.", "Of 8 candidate hops, the potential has a finished band for 4. The search dropped 4 of the 8 beforehand, for lying over about 5 eV halfway or for sliding to another resting place. With no correction for the cell's size, it has the limiting hop's top at 0.28 eV. The lowest hops that this calculation left to the potential are one from form C to form D, of 1.44 Å along ⟨2 −1 1⟩, with its top at 0.33 eV; one from form B to form D, of 1.67 Å, at 0.51 eV.", "No barrier is given for all three directions, since what the learned potential takes for a saddle is, in DFT, lower than the place that it leads from, so the true saddle wasn't found.", "In the supercell the potential has 0.28 eV for the saddle that limits its own easiest path, and on the same structures, with no atom moved, a second potential, PET-OMat, has 0.12 eV.", "The remaining notes are on the crystal's structure and ground state.", "The crystal's relaxation began in space group R3 with 10 atoms in the primitive cell, and ended within 0.03 Å of the higher symmetry of space group R-3."]}, "run_times": {"this_property": ["The learned potential PET-MAD, relaxations and nudged elastic bands for an interstitial's hops, then single points of the smaller cell in PET-OMat (81 atoms, at least 4 paths, minima and saddles relaxed again with 321 atoms): 42 min on 16 vCPUs (Intel Xeon).", "The learned potential PET-MAD, finite-difference Hessian to precondition DFT's steps, 5 runs (81 atoms): 1.9 to 2.0 min each on 4 vCPUs (AMD EPYC), summing to 9.7 min.", "r²SCAN single point, 10 runs (81 atoms, 1 k-point, charged cell): 24 to 27 s each on 4 vCPUs (AMD EPYC), summing to 4.3 min.", "Together these used 12 vCPU-hours."]}}